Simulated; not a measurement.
{"formula": "C14H11Br2Cu2N5", "space_group": "P-1", "property": "electric field gradients and quadrupole couplings", "method": {"name": "r²SCAN+rVV10", "program": "dft", "known_error": "In our tests on 74 crystals, 83 quadrupole couplings of various elements lay typically 10% from the measured ones, and within 25% four times in five, though small ones can be far off."}, "notes": ["The gradients are for atoms at rest. Vzz is the tensor's principal value of largest size. A coupling is the size of eQVzz/h, for the isotope's tabulated quadrupole moment Q (Stone, IAEA, INDC(NDS)-0833, 2021). A site's number counts its element's sites in the structure's order.", "Our tests had no ²H, and no ¹⁴N in a molecule. Where water or a CH₃, NH₃ or NH₄ group turns, a measured coupling is an average, and can be far smaller.", "The remaining notes are on the crystal's structure and ground state.", "r²SCAN binds monovalent Cu in halides too weakly against divalent Cu and the metal, by 0.3 to 0.5 eV for each Cu atom in our tests against measurement. So it makes the real CuCl, CuBr and CuI unstable, and halides with less Cu too stable.", "r²SCAN+rVV10 puts Cu's and Ag's filled d levels too high, so such a compound's gap is typically 0.6 to 1.1 eV too narrow, and can close."], "caution": "Some of these results are doubtful; see the notes after them.", "structure": {"cell": {"a": 7.19, "b": 9.895, "c": 11.354, "alpha": 71.45, "beta": 84.33, "gamma": 72.17}, "sites": [["Cu", "2i", 0.0189, 0.2366, 0.197], ["Cu", "2i", 0.2196, 0.3918, 0.0361], ["C", "2i", 0.0995, 0.6218, 0.5953], ["C", "2i", 0.0886, 0.0386, 0.7976], ["C", "2i", 0.1592, 0.1599, 0.7439], ["C", "2i", 0.1827, 0.9508, 0.6289], ["C", "2i", 0.1893, 0.8324, 0.5749], ["C", "2i", 0.2418, 0.177, 0.626], ["C", "2i", 0.2568, 0.0701, 0.5684], ["C", "2i", 0.2686, 0.7087, 0.4201], ["C", "2i", 0.2698, 0.8287, 0.459], ["C", "2i", 0.3678, 0.6865, 0.305], ["C", "2i", 0.4024, 0.805, 0.2078], ["C", "2i", 0.4367, 0.5444, 0.2907], ["C", "2i", 0.4561, 0.4748, 0.8139], ["C", "2i", 0.5088, 0.7761, 0.1059], ["N", "2i", 0.0028, 0.5251, 0.66], ["N", "2i", 0.0949, 0.9381, 0.7408], ["N", "2i", 0.1102, 0.7263, 0.6455], ["N", "2i", 0.1816, 0.6065, 0.4872], ["N", "2i", 0.415, 0.3619, 0.9042], ["H", "2i", 0.0472, 0.5294, 0.3868], ["H", "2i", 0.0745, 0.4535, 0.2651], ["H", "2i", 0.0199, 0.0223, 0.8885], ["H", "2i", 0.1442, 0.2408, 0.7923], ["H", "2i", 0.2935, 0.2731, 0.5797], ["H", "2i", 0.3214, 0.0813, 0.4767], ["H", "2i", 0.3338, 0.9137, 0.4022], ["H", "2i", 0.3494, 0.919, 0.2107], ["H", "2i", 0.4116, 0.4486, 0.362], ["H", "2i", 0.3982, 0.5842, 0.8264], ["H", "2i", 0.461, 0.1349, 0.9711], ["Br", "2i", 0.0894, 0.6576, 0.0188], ["Br", "2i", 0.3653, 0.1977, 0.2235]], "relaxed_in": "r²SCAN+rVV10", "starting_structure": "a measured one from the Crystallography Open Database"}, "values": {"sites": {"Cu1": {"Vzz_1e21_V_per_m2": 5.93, "asymmetry": 0.29, "Vzz_axis": "at 89° to its shortest bond (to N)", "isotope": "63Cu", "quadrupole_coupling_size_MHz": 31.6, "highest_NQR_line_MHz": 16.0}, "Cu2": {"Vzz_1e21_V_per_m2": 5.69, "asymmetry": 0.66, "Vzz_axis": "at 88° to its shortest bond (to N)", "isotope": "63Cu", "quadrupole_coupling_size_MHz": 30.3, "highest_NQR_line_MHz": 16.2}, "C1": {"Vzz_1e21_V_per_m2": 2.42, "asymmetry": 0.25}, "C2": {"Vzz_1e21_V_per_m2": 2.9, "asymmetry": 0.8}, "C3": {"Vzz_1e21_V_per_m2": 3.39, "asymmetry": 0.07}, "C4": {"Vzz_1e21_V_per_m2": 2.13, "asymmetry": 0.88}, "C5": {"Vzz_1e21_V_per_m2": 2.98, "asymmetry": 0.68}, "C6": {"Vzz_1e21_V_per_m2": 3.59, "asymmetry": 0.08}, "C7": {"Vzz_1e21_V_per_m2": 3.14, "asymmetry": 0.15}, "C8": {"Vzz_1e21_V_per_m2": 3.14, "asymmetry": 0.49}, "C9": {"Vzz_1e21_V_per_m2": 1.82, "asymmetry": 0.12}, "C10": {"Vzz_1e21_V_per_m2": 3.05, "asymmetry": 0.37}, "C11": {"Vzz_1e21_V_per_m2": 2.92, "asymmetry": 0.11}, "C12": {"Vzz_1e21_V_per_m2": 2.89, "asymmetry": 0.12}, "C13": {"Vzz_1e21_V_per_m2": 3.14, "asymmetry": 0.81}, "C14": {"Vzz_1e21_V_per_m2": 2.78, "asymmetry": 0.82}, "N1": {"Vzz_1e21_V_per_m2": -7.42, "asymmetry": 0.33, "isotope": "14N", "quadrupole_coupling_size_MHz": 3.67, "highest_NQR_line_MHz": 3.05}, "N2": {"Vzz_1e21_V_per_m2": -7.45, "asymmetry": 0.18, "isotope": "14N", "quadrupole_coupling_size_MHz": 3.68, "highest_NQR_line_MHz": 2.92}, "N3": {"Vzz_1e21_V_per_m2": -5.49, "asymmetry": 0.54, "isotope": "14N", "quadrupole_coupling_size_MHz": 2.72, "highest_NQR_line_MHz": 2.4}, "N4": {"Vzz_1e21_V_per_m2": -7.33, "asymmetry": 0.31, "isotope": "14N", "quadrupole_coupling_size_MHz": 3.62, "highest_NQR_line_MHz": 3.0}, "N5": {"Vzz_1e21_V_per_m2": -7.05, "asymmetry": 0.25, "isotope": "14N", "quadrupole_coupling_size_MHz": 3.49, "highest_NQR_line_MHz": 2.83}, "H1": {"Vzz_1e21_V_per_m2": 3.11, "asymmetry": 0.2, "isotope": "2H", "quadrupole_coupling_size_MHz": 0.215, "highest_NQR_line_MHz": 0.172}, "H2": {"Vzz_1e21_V_per_m2": 3.53, "asymmetry": 0.17, "isotope": "2H", "quadrupole_coupling_size_MHz": 0.244, "highest_NQR_line_MHz": 0.194}, "H3": {"Vzz_1e21_V_per_m2": 2.83, "asymmetry": 0.07, "isotope": "2H", "quadrupole_coupling_size_MHz": 0.196, "highest_NQR_line_MHz": 0.15}, "H4": {"Vzz_1e21_V_per_m2": 2.82, "asymmetry": 0.04, "isotope": "2H", "quadrupole_coupling_size_MHz": 0.195, "highest_NQR_line_MHz": 0.148}, "H5": {"Vzz_1e21_V_per_m2": 2.82, "asymmetry": 0.04, "isotope": "2H", "quadrupole_coupling_size_MHz": 0.195, "highest_NQR_line_MHz": 0.148}, "H6": {"Vzz_1e21_V_per_m2": 2.77, "asymmetry": 0.07, "isotope": "2H", "quadrupole_coupling_size_MHz": 0.192, "highest_NQR_line_MHz": 0.147}, "H7": {"Vzz_1e21_V_per_m2": 2.85, "asymmetry": 0.1, "isotope": "2H", "quadrupole_coupling_size_MHz": 0.197, "highest_NQR_line_MHz": 0.153}, "H8": {"Vzz_1e21_V_per_m2": 2.76, "asymmetry": 0.07, "isotope": "2H", "quadrupole_coupling_size_MHz": 0.191, "highest_NQR_line_MHz": 0.146}, "H9": {"Vzz_1e21_V_per_m2": 2.87, "asymmetry": 0.04, "isotope": "2H", "quadrupole_coupling_size_MHz": 0.198, "highest_NQR_line_MHz": 0.151}, "H10": {"Vzz_1e21_V_per_m2": 2.76, "asymmetry": 0.08, "isotope": "2H", "quadrupole_coupling_size_MHz": 0.191, "highest_NQR_line_MHz": 0.147}, "H11": {"Vzz_1e21_V_per_m2": 2.82, "asymmetry": 0.08, "isotope": "2H", "quadrupole_coupling_size_MHz": 0.195, "highest_NQR_line_MHz": 0.15}, "Br1": {"Vzz_1e21_V_per_m2": -15.6, "asymmetry": 0.68, "isotope": "79Br", "quadrupole_coupling_size_MHz": 117, "highest_NQR_line_MHz": 62.6}, "Br2": {"Vzz_1e21_V_per_m2": 21.1, "asymmetry": 0.54, "isotope": "79Br", "quadrupole_coupling_size_MHz": 158, "highest_NQR_line_MHz": 82.7}}}, "ground_state": {"method": "r²SCAN+rVV10", "program": "dft", "energy_above_hull_meV_per_atom": 202, "magnetic_order": "none"}, "notes_on_the_results": {"notes": ["By Löwdin's projections, Cu1's d orbitals hold 9.76 electrons, and dxy + dx²−y² − (dxz + dyz)/2 − dz² is +0.02, with z along the axis of Vzz; Cu2's d orbitals hold 9.83 electrons, and dxy + dx²−y² − (dxz + dyz)/2 − dz² is +0.01, with z along the axis of Vzz. These counts move charge from anions to cations, so they compare only between sites with like neighbours, and to about 0.03 electron. A positive imbalance makes Vzz more positive, but uneven p orbitals, which aren't counted, often outweigh it.", "Where the asymmetry is near 1, Vzz's sign and axis say little.", "The remaining notes are on the crystal's structure and ground state.", "Its volume ends 5% smaller than in the measured structure from which it began. The calculation leaves out thermal and zero-point expansion."]}, "run_times": {"this_property": ["r²SCAN+rVV10 single point with electric field gradients (68 atoms, 72 k-points): 43 s on 16 vCPUs (AMD EPYC).", "r²SCAN+rVV10 single point (68 atoms, 72 k-points): 82 s on 16 vCPUs (AMD EPYC).", "Together these used 33 vCPU-minutes."]}}